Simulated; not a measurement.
{"formula": "Mg2Ag6Zn3", "space_group": "C2/m", "property": "optical response and colour of a metal", "method": {"name": "r²SCAN", "program": "dft", "known_error": "In our tests on 21 metals, its reflectance near 633 nm missed the measured one by 4 percentage points in the median, but by 19 to 28 in copper, TiN and AuAl₂, and in an earlier test by 38 in VN."}, "notes": ["The spectrum is that of independent particles, without local fields or spin–orbit coupling. The free electrons' damping isn't calculated, but taken as 0.1 eV. The transitions between bands are smeared by 0.1 eV, and their lifetimes, which would smooth peaks and dips, are left out.", "A reflectance is a flat surface's at normal incidence, and the colour is that of its mirror reflection in daylight. They and ε are means over polarisations. The film is free-standing and has that mean ε, and the sunlight is AM1.5G. The sphere is far smaller than the wavelength, and a value for a range is a mean over photon energy. The dip is the lowest clear local minimum from 390 to 750 nm, and its place is only rough.", "r²SCAN puts the filled d bands of Ag too high, so any transitions from them begin too low, in a true metal by some tenths of an eV.", "The lowest plasmon is taken as the first energy at which ε₁ rises through zero with an ε₂ under 2, or under 5 if that zero is sharp. The strongest peak of energy loss can lie far higher. Over 8 eV ε₁ often grazes zero, so the plasmon can be many eV wide, and another zero could have counted. Its energy hasn't been tested against measurement."], "structure": {"cell": {"a": 6.133, "b": 7.342, "c": 8.406, "beta": 100.55}, "sites": [["Mg", "4i", 0.2653, 0, 0.1845], ["Ag", "4g", 0, 0.2717, 0], ["Ag", "8j", 0.1051, 0.2978, 0.3572], ["Zn", "2c", 0, 0, 0.5], ["Zn", "4i", 0.1831, 0, 0.8263]], "relaxed_in": "r²SCAN", "starting_structure": "a calculated one from the Alexandria database"}, "values": {"unscreened_plasma_energy_of_free_electrons_eV": 7.29, "least_unscreened_plasma_energy_over_polarisations_eV": 6.71, "polarisation_of_plasmon_and_onset": "in the direction in which the crystal conducts best", "lowest_plasmon_eV": 8.73, "interband_onset_eV": null, "reflectance_percent": {"450 nm": 70, "550 nm": 67, "633 nm": 75, "650 nm": 76}, "permittivity_at_633_nm": {"ε1": -13, "ε2": 12}, "dip_in_reflectance": {"wavelength_nm": 530, "reflectance_percent": 67}, "interband_ε2": {"0.5 eV": 79, "0.75 eV": 51, "1 eV": 28, "1.25 eV": 17, "1.5 eV": 14, "2 eV": 11, "3 eV": 7.8, "5 eV": 2.7}, "plasmonic_quality_−ε1/ε2_at_633_nm": 1.1, "colour_CIELAB": {"L*": 87, "a*": 5, "b*": 0, "C*": 5}, "sunlight_absorbed_by_an_opaque_piece_percent": 20, "daylight_through_a_10_nm_film_percent": 28, "width_of_hyperbolic_range_eV": 0.0, "absorption_of_a_small_sphere_in_water_um2_per_um3": {"400 to 700 nm": 16, "700 to 1350 nm": 2.3}, "mean_interband_ε2_from_800_to_2500_nm": 34}, "ground_state": {"method": "r²SCAN", "program": "dft", "energy_above_hull_meV_per_atom": 57, "magnetic_order": "none"}, "notes_on_the_results": {"notes": ["The free electrons' plasma energy is 7.29 eV (7.6 along b, 7.6 at 30° from c and 6.7 at 20° from a). The plasmon is given for light polarised in the direction in which the crystal conducts best. With the transitions between bands, the lowest plasmon lies at 8.73 eV, where that polarisation's ε₁ rises through zero and ε₂, with the free electrons' part, is 1.7.", "Up to 8 eV, the mean ε₂ of the transitions between bands has a local peak of 13 at 2.3 eV. For light polarised in the direction in which the crystal conducts best, the ε₂ of the transitions between bands is already over 1 at 0.3 eV, the lowest energy that is looked at, so no onset is given. A clear window, in which it stays under 1 just above the plasmon, is looked for only where the plasmon lies under 5 eV.", "At 633 nm, by axis, ε is −16 + 4.5i nearly perpendicular to the ab plane, −15 + 13i along b and −8.7 + 17i at 5° from a. Depending on the polarisation, the reflectance runs from 63 to 89%, a contrast of 26 points.", "Between 0.5 and 5 eV, a small sphere of it in water absorbs with its most prominent peak at 4.73 eV, where its cross-section for each volume is 163 μm² per μm³ and ε is −2.7 + 2.8i. The sphere's plasmon needs ε₁ near −3.5 and a small ε₂.", "From 7.61 eV to 8 eV, the highest that is looked at, ε₁ is negative for one polarisation and positive for another. But to count as hyperbolic it has to be larger in size than ε₂ in both, and no such range is 0.05 eV wide. Within that stretch it comes nearest at 7.84 eV, where ε is −0.14 + 2.0i along b and 0.07 + 1.9i at 34° from a."]}, "run_times": {"this_property": ["r²SCAN single point with independent-particle optics (11 atoms, 360 k-points, 180-point k-mesh for the optics, 144 bands, k·p interpolation between the k-points): 49 s on 16 vCPUs (AMD EPYC)."]}}